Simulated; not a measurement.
{"formula": "RbCuMgF6", "space_group": "Imma", "property": "orbital make-up of the electronic states", "method": {"name": "r²SCAN, with Löwdin's projections of the states", "program": "our DFT code", "known_error": "In our tests on 61 crystals, our DFT code and VASP agreed within 0.05 eV on a centre and 1 point on a share nine times in ten, but another choice of orbitals often changes a share by 10 to 60% of itself, and typically moves a centre by 0.1 eV, or by 0.3 for an early metal's d and 0.7 for a metal's p."}, "notes": ["Our DFT code projects the states on free atoms' orbitals, made orthogonal by Löwdin's method, and our own script averages over energy, so counts and shares are approximate.", "A shell's centre is the mean energy of the middle 80% of its filled states, over all its element's atoms, and its marks are the means around their 10% and 90% points. Its count includes its share of the bonds, so a formally empty shell has one too.", "What a shell has below the lowest energy that is counted, as in the 2s bands of N, O and F, is left out, so its count can be short.", "Energies are from the valence-band top, and states are counted down to −12 eV, or −17 for Rb 4p. A shell may have gaps between its marks, so its centre is a mean and needn't be a level. Weight in a distant band can pull a mark far out, and the centre too.", "The shares of the highest filled and the lowest empty state are means over any states that are degenerate with them. Those within 0.3 eV can differ, since a flatter band nearby can outweigh that state.", "The rest of the states lies in shells that aren't named, such as most elements' outer s, or in no orbital, as between the atoms. Most metals' empty p shells aren't projected on, so their neighbours' counts and shares take in part of that weight.", "These states are calculated without spin–orbit coupling, which would split Rb 4p.", "The remaining notes are on the crystal's structure and ground state.", "r²SCAN can choose the wrong magnetic order, or give one to a crystal that really has none."], "caution": "The crystal's structure or ground state is in some doubt; see the notes after the results.", "values": {"filled_shells": {"Rb 4p": {"electrons_per_atom": 6.0, "centre_eV": -7.37, "lower_mark_eV": -7.4, "upper_mark_eV": -7.3}, "Cu 3d": {"electrons_per_atom": 8.7, "centre_eV": -3.3, "lower_mark_eV": -5.5, "upper_mark_eV": -0.9}, "F 2p": {"electrons_per_atom": 5.7, "centre_eV": -1.88, "lower_mark_eV": -4.3, "upper_mark_eV": -0.5}}, "shares_within_0.3_eV_of_the_valence_band_top_percent": {"F 2p": 82, "Cu 3d": 16, "the rest": 1}, "shares_within_0.3_eV_of_the_conduction_band_bottom_percent": {"Cu 3d": 59, "F 2p": 38, "the rest": 3}, "shares_of_the_highest_filled_state_percent": {"F 2p": 79, "Cu 3d": 20, "the rest": 2}, "shares_of_the_lowest_empty_state_percent": {"Cu 3d": 61, "F 2p": 36, "the rest": 3}}, "structure": {"cell": {"a": 7.114, "b": 7.166, "c": 10.128}, "sites": [["Rb", "4e", 0, 0.25, 0.6131], ["Cu", "4a", 0, 0, 0], ["Mg", "4c", 0.25, 0.25, 0.25], ["F", "4e", 0, 0.25, 0.3247], ["F", "4e", 0, 0.25, 0.94], ["F", "16j", 0.1897, 0.0454, 0.1237]], "relaxed_in": "r²SCAN", "starting_structure": "a calculated one from the Alexandria database"}, "ground_state": {"method": "r²SCAN", "program": "our DFT code", "energy_above_hull_meV_per_atom": 0, "magnetic_order": "antiferromagnetic"}, "notes_on_the_results": {"notes": ["The highest energy at which Rb 4p holds most of the states is −7.26 eV, and the next band begins 0.95 eV above that.", "The remaining notes are on the crystal's structure and ground state.", "Without a U, the gap in r²SCAN of a compound with moments on an open d shell can be several times too narrow."]}, "run_times": {"this_property": ["Our DFT code, r²SCAN single point with density of states (18 atoms, 5×5×5 k-mesh, 10×10×10 k-mesh for the density of states, spin-polarised): 97 s on 16 vCPUs (Intel Xeon)."]}}